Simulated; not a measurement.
{"formula": "Sr2Zn17", "space_group": "R-3m", "property": "relaxed structure and formation energy", "method": {"name": "r²SCAN", "program": "dft", "known_error": "On alloys and other crystals with few anions or none in our tests, it missed measured formation enthalpies by 0.05 eV per atom and volumes by 1.5% on average. Its competing phases and elements may have used any of our builds. Put on one zero, their energies agreed within 0.13 meV per atom in nine of ten, but about one magnetic run in fifty ended in another state."}, "notes": ["A learned potential took the relaxation's first steps, and DFT finished it. No distortion of lower symmetry was looked for, except any that an order of spins or orbitals brings, so the crystal may be unstable against one.", "The hull is built from a list of measured and predicted phases of these elements, in the same method. Most of those were relaxed by a learned potential and then loosely by DFT, which in a few left the potential's cell as it was.", "The states at the Fermi level are averaged over about 0.1 eV.", "A label such as Zn1 counts that element's sites, in the structure's order.", "The formation energy is relative to fcc Sr (ferromagnetic in r²SCAN, unlike the real metal; the moments lower that metal by about 8 meV per Sr atom) and hcp Zn."], "caution": "Some of these results are doubtful; see the notes after them.", "values": {"formation_energy_eV_per_atom": -0.191, "energy_above_hull_meV_per_atom": 42, "cohesive_energy_eV_per_atom": 1.7, "band_gap_eV": 0.0, "states_at_fermi_level_per_eV_per_atom": 0.32, "unenhanced_sommerfeld_coefficient_mJ_per_K2_per_mol_of_atoms": 0.74, "density_g_per_cm3": 6.81, "volume_Å3_per_atom": 16.52, "magnetic_order": "none", "dimensions_of_bonding": 3, "is_polar": false, "nearest_neighbours_Å": {"Zn–Zn": 2.59, "Sr–Zn": 3.19}, "neighbours": {"Sr": "19 Zn at 3.19 to 3.48 Å", "Zn1": "13 Zn at 2.60 to 2.92 Å and 1 Sr at 3.19 Å", "Zn2": "10 Zn (4 at 2.59, 4 at 2.63 and 2 at 2.77 Å) and 2 Sr at 3.48 Å [icosahedron]", "Zn3": "10 Zn at 2.59 to 2.92 Å and 2 Sr at 3.24 Å [distorted icosahedron]", "Zn4": "9 Zn at 2.62 to 2.83 Å and 3 Sr (1 at 3.27, 1 at 3.40 and 1 at 3.45 Å) [distorted icosahedron]"}, "lowest_mixture_of_other_formulas": [{"formula": "Sr4Zn51", "space_group": "R-3", "share_of_atoms": 0.654, "formation_energy_eV_per_atom": -0.219, "structure_is_from": "the Materials Project"}, {"formula": "SrZn5", "space_group": "Pnma", "share_of_atoms": 0.346, "formation_energy_eV_per_atom": -0.26, "structure_is_from": "the Materials Project"}], "energy_above_that_mixture_meV_per_atom": 42}, "structure": {"cell": {"a": 9.068, "c": 13.224}, "sites": [["Sr", "6c", 0, 0, 0.3397], ["Zn", "6c", 0, 0, 0.0982], ["Zn", "9d", 0.5, 0, 0.5], ["Zn", "18f", 0.2887, 0, 0], ["Zn", "18h", 0.1657, 0.8343, 0.4896]], "relaxed_in": "r²SCAN", "before_relaxation": {"source": "a calculated one from the Alexandria database", "space_group": "R-3m", "cell": {"a": 9.216, "c": 13.365}, "sites": [["Sr", "6c", 0, 0, 0.3393], ["Zn", "6c", 0, 0, 0.0994], ["Zn", "9d", 0.5, 0, 0.5], ["Zn", "18f", 0.2913, 0, 0], ["Zn", "18h", 0.1646, 0.8354, 0.4875]]}}, "notes_on_the_results": {"notes": ["Another structure of this formula, one built by analogy with a form of Yb₂Zn₁₇, in space group P6_3/mmc, lies 1 meV per atom above the crystal, which counts as a tie, and has nearly the same volume.", "The relaxed crystal is itself among the listed phases, one built by analogy.", "No lower state came from starting with parallel spins."]}, "run_times": {"relaxation_and_ground_state": ["The learned potential PET-MAD, first guess at the structure, which DFT may not use (19 atoms): 15 s on 4 vCPUs (AMD EPYC).", "r²SCAN single point, 2 runs (19 atoms): 11 s (108 k-points, light settings) and 16 s (32 k-points, spin-polarised) on 4 vCPUs (AMD EPYC).", "r²SCAN single point, 3 runs (19 atoms): from 9 s (108 k-points, spin-polarised, light settings) to 11 s (400 k-points) on 16 vCPUs (AMD EPYC), summing to 29 s.", "r²SCAN relaxation (19 atoms, 112 k-points, 4 steps): 11 s on 16 vCPUs (AMD EPYC).", "r²SCAN single point with band energies (19 atoms, 175 k-points, bands at 95 k-points): 20 s on 16 vCPUs (AMD EPYC).", "Together these used 19 vCPU-minutes."]}}